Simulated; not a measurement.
{"series": "IrHF5*, on the clean faces of conductors", "what_changes": "the face", "about": "These values are gathered from the members' own records, and the series may have further members that aren't given here. A pair of members is compared in the methods that have both. The methods disagree on it if two put it in opposite orders, each by more than any stated margin, and it's otherwise too close to tell if one is within that margin. Signs are counted likewise. A percentage is null where the mean size is within the margin. Agreement between methods doesn't show that they're right.", "quantities": [{"quantity": "the energy of Ir(solid) + 5 HF(g) → IrHF5* + 2 H2(g), in eV", "methods_and_checks": ["Plane-wave PAW DFT. rev-vdW-DF2 made the structures and vibrations, from starts that learned potentials proposed, and r²SCAN+rVV10, optB88-vdW and RPBE are single points on those structures. optB88-vdW is close kin to rev-vdW-DF2, so their agreement shows little, and RPBE has no dispersion, so it binds large fragments too weakly. A star marks what is adsorbed. Each fragment is alone in its cell on a clean face, where a film that grows is crowded and rough. Energies are electronic, with no zero-point energy unless they say so. Against 9 binding energies of H, O and small molecules on Ru, Rh and Ir, derived from measurements, the mean absolute error was 0.33 eV (29% of the mean size) in rev-vdW-DF2, 0.49 (43%) in r²SCAN+rVV10, 0.33 (29%) in optB88-vdW and 0.29 (25%) in RPBE. In rev-vdW-DF2, all of them were too strong. RPBE's error is mostly that of NH₃ and two alkanes, which it binds too weakly or not at all. In rev-vdW-DF2, 7 differences between them of over 0.2 eV (0.61 on average) were 25% off, and 100% had the right sign. So rev-vdW-DF2 missed our pass mark (0.2 eV and 25%, with differences under 50% off and 85% right in sign). Trends between faces are barely tested. No measured case had a halogen, a precursor or a large ligand, or was on Mo or a compound. In all 26 whole reactions that were checked against tabulated enthalpies (of metal halides, carbonyls and RuO₄), all four methods put the way from the gaseous precursor to the film too far uphill, by a mean 1.6 to 1.9 eV a molecule (47% to 57% of the mean size). Their spread doesn't show this error, and how it's shared among the steps is unknown."], "members": [{"member": "Ir(111)", "note": "In DFT 1 of its 4 starts didn't stay whole, and the lowest of those became IrF5* + H*, so this minimum may be a high and short-lived one, whose energy is no guide to how strongly the face binds it.", "rev-vdW-DF2": 2.78, "r²SCAN+rVV10": 2.18, "optB88-vdW": 2.35, "RPBE": 3.88}, {"member": "IrAl(110)", "note": "In DFT 2 of its 3 starts didn't stay whole, and the lowest of those became IrF5* + H*, so this minimum may be a high and short-lived one, whose energy is no guide to how strongly the face binds it.", "rev-vdW-DF2": 0.7, "r²SCAN+rVV10": 0.34, "optB88-vdW": 0.0, "RPBE": 1.93}], "agreement": {"margin": 0.05, "all methods but RPBE": {"on_each_member's_sign": {"agree": 1, "disagree": 0, "too_close_to_tell": 1}, "on_each_pair's_order": {"agree": 1, "disagree": 0}}, "all methods": {"on_each_member's_sign": {"agree": 1, "disagree": 0, "too_close_to_tell": 1}, "on_each_pair's_order": {"agree": 1, "disagree": 0}}, "r²SCAN+rVV10 against rev-vdW-DF2": {"on_each_member's_sign": {"agree": 2, "disagree": 0}, "on_each_pair's_order": {"agree": 1, "disagree": 0}, "mean_difference": -0.48, "mean_absolute_difference_as_percent_of_the_mean_size": 27.6, "mean_absolute_difference_in_changes_between_members_as_percent_of_their_mean_size": 11.5}, "optB88-vdW against rev-vdW-DF2": {"on_each_member's_sign": {"agree": 1, "disagree": 0, "too_close_to_tell": 1}, "on_each_pair's_order": {"agree": 1, "disagree": 0}, "mean_difference": -0.565, "mean_absolute_difference_as_percent_of_the_mean_size": 32.5, "mean_absolute_difference_in_changes_between_members_as_percent_of_their_mean_size": 13.0}, "RPBE against rev-vdW-DF2": {"on_each_member's_sign": {"agree": 2, "disagree": 0}, "on_each_pair's_order": {"agree": 1, "disagree": 0}, "mean_difference": 1.17, "mean_absolute_difference_as_percent_of_the_mean_size": 67.0, "mean_absolute_difference_in_changes_between_members_as_percent_of_their_mean_size": 6.2}}}]}